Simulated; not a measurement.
{"formula": "Ba2Ag5Zn5", "space_group": "Pmmm", "property": "Bader charges", "method": {"name": "r²SCAN, with Bader's analysis of the density", "program": "our DFT code", "known_error": "In our tests on over 100 crystals, our DFT code's and VASP's mean charges of an element differed by 0.01 e in the median, and by about 0.3 e at most, in perchlorates, where our DFT code's match a calculation with all the electrons."}, "notes": ["Sites are numbered by element in the order of the structure's list, and are given only where an element's atoms differ by 0.05 e or more.", "A Bader charge is not an oxidation state: in a salt it's usually smaller, and in an alloy it also counts how the atoms share the space.", "Our own script averages the atoms' charges, and gives any maximum of the density on a bond between two like atoms of a non-metal or metalloid to those atoms.", "Electrons between the atoms, as in an electride, count as an atom's unless the density has a maximum there."], "values": {"mean_charges_e": {"Ba": 1.21, "Ag": -0.43, "Zn": -0.06}, "charges_of_unlike_sites_e": {"Ag1": -0.39, "Ag2": -0.41, "Ag3": -0.47, "Zn1": -0.11, "Zn2": -0.05}, "mean_basin_volumes_Å3": {"Ba": 26.4, "Ag": 21.8, "Zn": 18.8}}, "structure": {"cell": {"a": 4.456, "b": 5.614, "c": 10.234}, "sites": [["Ba", "1a", 0, 0, 0], ["Ba", "1g", 0, 0.5, 0.5], ["Ag", "1d", 0.5, 0, 0.5], ["Ag", "2q", 0, 0, 0.3193], ["Ag", "2r", 0, 0.5, 0.1721], ["Zn", "1f", 0.5, 0.5, 0], ["Zn", "4v", 0.5, 0.2495, 0.2463]], "relaxed_in": "r²SCAN", "starting_structure": "a calculated one from the Alexandria database"}, "ground_state": {"method": "r²SCAN", "program": "our DFT code", "energy_above_hull_meV_per_atom": 61, "magnetic_order": "none"}, "run_times": {"this_property": ["Our DFT code, r²SCAN single point with Bader charges (12 atoms, 360 k-points): 15 s on 16 vCPUs (AMD EPYC)."]}}